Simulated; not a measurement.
{"formula": "Cs2TiBr4Cl2", "space_group": "C2/m", "property": "relaxed structure and formation energy", "method": {"name": "r²SCAN+rVV10", "program": "dft"}, "notes": ["The hull is built from a list of measured and predicted phases of these elements, in the same method. Most of those were relaxed by a learned potential and then loosely by DFT, which in a few left the potential's cell as it was.", "In our tests the cohesive energies of 22 transition metals missed by 0.4 eV per atom on average, and a compound carries its elements' errors in proportion.", "The formation energy is relative to bcc Cs, ω-Ti (lower in r²SCAN+rVV10 than its usual form), solid Br₂ and Cl₂ molecules.", "Our list of phases has no other structure of this formula, so none was compared.", "The gap of a halide in r²SCAN+rVV10 is typically 25 to 35% too narrow, by our tests."], "structure": {"cell": {"a": 12.672, "b": 7.37, "c": 6.081, "beta": 89.24}, "sites": [["Cs", "4i", 0.3317, 0, 0.2613], ["Ti", "2a", 0, 0, 0], ["Br", "8j", 0.0823, 0.2428, 0.2342], ["Cl", "4i", 0.1512, 0, 0.7747]], "relaxed_in": "r²SCAN+rVV10", "before_relaxation": {"source": "a calculated one from the Alexandria database", "space_group": "C2/m", "cell": {"a": 13.276, "b": 7.538, "c": 6.602, "beta": 97.08}, "sites": [["Cs", "4i", 0.3414, 0, 0.2335], ["Ti", "2a", 0, 0, 0], ["Br", "8j", 0.0879, 0.2392, 0.2316], ["Cl", "4i", 0.1374, 0, 0.8093]]}}, "values": {"formation_energy_eV_per_atom": -1.899, "energy_above_hull_meV_per_atom": 23, "cohesive_energy_eV_per_atom": 3.57, "band_gap_eV": 1.85, "gap_is_direct": false, "least_direct_gap_eV": 1.88, "density_g_per_cm3": 4.12, "volume_Å3_per_atom": 31.55, "magnetic_order": "none", "dimensions_of_bonding": 3, "is_polar": false, "nearest_neighbours_Å": {"Ti–Cl": 2.34, "Ti–Br": 2.52, "Cs–Br": 3.64}, "neighbours": {"Cs": "8 Br at 3.64 to 3.78 Å and 4 Cl (2 at 3.70, 1 at 3.76 and 1 at 3.85 Å) [CsBr₈Cl₄ anticuboctahedron]", "Ti": "2 Cl at 2.34 Å and 4 Br at 2.52 Å [TiCl₂Br₄ octahedron]", "Br": "1 Ti at 2.52 Å and 4 Cs at 3.64 to 3.78 Å", "Cl": "1 Ti at 2.34 Å and 4 Cs (2 at 3.70, 1 at 3.76 and 1 at 3.85 Å)"}, "lowest_mixture_of_other_formulas": [{"formula": "Cs2TiBr6", "space_group": "Fm-3m", "share_of_atoms": 0.667, "formation_energy_eV_per_atom": -1.765, "structure_is_by_analogy": true}, {"formula": "Cs2TiCl6", "space_group": "Fm-3m", "share_of_atoms": 0.333, "formation_energy_eV_per_atom": -2.236, "structure_is_from": "the Materials Project"}], "energy_above_that_mixture_meV_per_atom": 23}, "notes_on_the_results": {"notes": ["DFT reaches this structure both by itself and after a learned potential has taken the relaxation's first steps. No distortion of lower symmetry was looked for, except any that an order of spins or orbitals brings, so the crystal may be unstable against one.", "No moments survive from a start with parallel spins.", "The band gap is indirect, from a point near k = (0.78, 0, 0.3) to the zone-boundary point k = (1, 0, 0.5). At their nearest, the two edges' k-points lie 0.24 Å⁻¹ apart. The least direct gap lies at a point near k = (0.91, 0, 0.34). Here k is in the reciprocal axes of the conventional cell."], "on_the_method": {"known_error": "On compounds with a large volume per atom in our tests, it missed measured formation enthalpies by 0.06 eV per atom and volumes by 1.7% on average. Its competing phases and elements may have used any of our builds. Put on one zero, their energies agreed within 0.13 meV per atom in nine of ten, but about one magnetic run in fifty ended in another state."}}, "run_times": {"relaxation_and_ground_state": ["The learned potential PET-MAD, first guess at the structure, which DFT may not use (9 atoms): 17 s on 4 vCPUs (AMD EPYC).", "r²SCAN+rVV10 single point, 3 runs (9 atoms): from 13 s (30 k-points, spin-polarised) to 24 s (126 k-points) on 4 vCPUs (Intel Xeon), summing to 57 s.", "r²SCAN+rVV10 relaxation, 3 runs (9 atoms): from 11 s (24 k-points, 2 steps) to 19 s (30 k-points, 6 steps) on 4 vCPUs (Intel Xeon), summing to 47 s.", "r²SCAN+rVV10 single point with band energies (9 atoms, 30 k-points, bands at 78 k-points): 14 s on 16 vCPUs (Intel Xeon).", "r²SCAN+rVV10 single point with band energies, 2 runs (9 atoms, 30 k-points): 17 s (bands at 20 k-points) and 19 s (bands at 36 k-points) on 4 vCPUs (Intel Xeon).", "Together these used 14 vCPU-minutes."]}}